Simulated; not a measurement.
{"formula": "CaMg5Cl12", "space_group": "C2/m", "property": "electric field gradients and quadrupole couplings", "method": {"name": "r²SCAN+rVV10", "program": "dft", "known_error": "In our tests on 74 crystals, 83 quadrupole couplings of various elements lay typically 10% from the measured ones, and within 25% four times in five, though small ones can be far off."}, "notes": ["The gradients are for atoms at rest. Vzz is the tensor's principal value of largest size. A coupling is the size of eQVzz/h, for the isotope's tabulated quadrupole moment Q (Stone, IAEA, INDC(NDS)-0833, 2021). A site's number counts its element's sites in the structure's order.", "The remaining notes are on the crystal's structure and ground state.", "The gap of a halide in r²SCAN+rVV10 is typically 25 to 35% too narrow, by our tests."], "values": {"sites": {"Ca": {"Vzz_1e21_V_per_m2": 1.05, "asymmetry": 0.01, "isotope": "43Ca", "quadrupole_coupling_size_MHz": 1.03, "highest_NQR_line_MHz": 0.221}, "Mg1": {"Vzz_1e21_V_per_m2": 0.4, "asymmetry": 0.24, "isotope": "25Mg", "quadrupole_coupling_size_MHz": 1.9, "highest_NQR_line_MHz": 0.565}, "Mg2": {"Vzz_1e21_V_per_m2": 0.087, "asymmetry": 0.02, "isotope": "25Mg", "quadrupole_coupling_size_MHz": 0.419, "highest_NQR_line_MHz": 0.126}, "Mg3": {"Vzz_1e21_V_per_m2": 0.39, "asymmetry": 0.13, "isotope": "25Mg", "quadrupole_coupling_size_MHz": 1.88, "highest_NQR_line_MHz": 0.561}, "Cl1": {"Vzz_1e21_V_per_m2": -2.85, "asymmetry": 0.0, "Vzz_axis": "at 57° to its shortest bond (to Mg)", "isotope": "35Cl", "quadrupole_coupling_size_MHz": 5.63, "highest_NQR_line_MHz": 2.81}, "Cl2": {"Vzz_1e21_V_per_m2": 2.54, "asymmetry": 0.65, "Vzz_axis": "along b", "isotope": "35Cl", "quadrupole_coupling_size_MHz": 5.01, "highest_NQR_line_MHz": 2.68}, "Cl3": {"Vzz_1e21_V_per_m2": -3.24, "asymmetry": 0.0, "Vzz_axis": "at 57° to its shortest bond (to Mg)", "isotope": "35Cl", "quadrupole_coupling_size_MHz": 6.41, "highest_NQR_line_MHz": 3.2}, "Cl4": {"Vzz_1e21_V_per_m2": 2.53, "asymmetry": 0.65, "Vzz_axis": "at 42° to its shortest bond (to Mg)", "isotope": "35Cl", "quadrupole_coupling_size_MHz": 5.0, "highest_NQR_line_MHz": 2.67}}}, "structure": {"cell": {"a": 6.402, "b": 11.088, "c": 11.845, "beta": 100.38}, "sites": [["Ca", "2a", 0, 0, 0], ["Mg", "2d", 0, 0.5, 0.5], ["Mg", "4g", 0, 0.3333, 0], ["Mg", "4h", 0, 0.1667, 0.5], ["Cl", "4i", 0.1275, 0, 0.3841], ["Cl", "4i", 0.3171, 0, 0.8787], ["Cl", "8j", 0.1287, 0.3336, 0.3853], ["Cl", "8j", 0.2192, 0.1788, 0.1213]], "relaxed_in": "r²SCAN+rVV10", "starting_structure": "a calculated one from the Alexandria database"}, "ground_state": {"method": "r²SCAN+rVV10", "program": "dft", "energy_above_hull_meV_per_atom": 17, "magnetic_order": "none"}, "notes_on_the_results": {"notes": ["By Löwdin's projections, Cl1's p orbital along the axis of Vzz holds 1.93 electrons, and the two across it 1.90 each on average; Cl2's p orbital along the axis of Vzz holds 1.88 electrons, and the two across it 1.89 each on average; Cl3's p orbital along the axis of Vzz holds 1.94 electrons, and the two across it 1.90 each on average. These counts move charge from anions to cations, so they compare only between sites with like neighbours, and to about 0.03 electron. In our tests an imbalance of under 0.2 electron followed the gradient poorly."]}, "run_times": {"this_property": ["r²SCAN+rVV10 single point with electric field gradients (18 atoms, 108 k-points): 5 s on 16 vCPUs (AMD EPYC).", "r²SCAN+rVV10 single point (18 atoms, 108 k-points): 21 s on 16 vCPUs (Intel Xeon).", "Together these used 6.9 vCPU-minutes."]}}